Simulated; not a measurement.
{"series": "Ions by the loss of NHMe from Si(NHMe)X, in the gas", "what_changes": "the ligand X", "about": "These values are gathered from the members' own records, and the series may have further members that aren't given here. A pair of members is compared in the methods that have both. The methods disagree on it if two put it in opposite orders, each by more than any stated margin, and it's otherwise too close to tell if one is within that margin. Signs are counted likewise. A percentage is null where the mean size is within the margin. Agreement between methods doesn't show that they're right.", "quantities": [{"quantity": "the threshold at 0 K of dissociative attachment, with the electron on what is lost, in eV", "methods_and_checks": ["A threshold is the least energy that an electron has to bring for the parts at rest, with no barrier or resonance calculated, and a negative one means that the step gives out energy. Single points in PySCF, in a triple-zeta basis with diffuse functions (quadruple zeta for CCSD(T)), on ωB97X-D3(BJ) structures, with a shared spin–orbit shift and, unless the value is vertical, zero-point energy. A member may never have been made. Each ion has the lowest form that any start reached. Other isomers weren't searched for, and may lie lower. Thresholds of attachment aren't checked against measurements."], "members": [{"member": "e⁻ + SiH(NHMe) → SiH + NHMe⁻ (X = H)", "ωB97M-V": 3.97, "PBE0-D3(BJ)": 3.91, "r²SCAN-D4": 3.86, "B2GP-PLYP-D3(BJ)": 3.93, "CCSD(T)": 3.89}, {"member": "e⁻ + SiMe(NHMe) → SiMe + NHMe⁻ (X = Me)", "ωB97M-V": 3.96, "PBE0-D3(BJ)": 3.89, "r²SCAN-D4": 3.83, "B2GP-PLYP-D3(BJ)": 3.92, "CCSD(T)": 3.88}, {"member": "e⁻ + SiF(NHMe) → SiF + NHMe⁻ (X = F)", "ωB97M-V": 4.05, "PBE0-D3(BJ)": 3.99, "r²SCAN-D4": 3.96, "B2GP-PLYP-D3(BJ)": 4.01, "CCSD(T)": 3.99}, {"member": "e⁻ + SiCl(NHMe) → SiCl + NHMe⁻ (X = Cl)", "ωB97M-V": 3.95, "PBE0-D3(BJ)": 3.88, "r²SCAN-D4": 3.82, "B2GP-PLYP-D3(BJ)": 3.91, "CCSD(T)": 3.87}], "agreement": {"margin": 0.05, "all methods": {"on_each_member's_sign": {"agree": 4, "disagree": 0}, "on_each_pair's_order": {"agree": 3, "disagree": 0, "too_close_to_tell": 3}}, "PBE0-D3(BJ) against ωB97M-V": {"on_each_member's_sign": {"agree": 4, "disagree": 0}, "on_each_pair's_order": {"agree": 3, "disagree": 0, "too_close_to_tell": 3}, "mean_difference": -0.065, "mean_absolute_difference_as_percent_of_the_mean_size": 1.6, "mean_absolute_difference_in_changes_between_members_as_percent_of_their_mean_size": 12.9}, "r²SCAN-D4 against ωB97M-V": {"on_each_member's_sign": {"agree": 4, "disagree": 0}, "on_each_pair's_order": {"agree": 3, "disagree": 0, "too_close_to_tell": 3}, "mean_difference": -0.115, "mean_absolute_difference_as_percent_of_the_mean_size": 2.9, "mean_absolute_difference_in_changes_between_members_as_percent_of_their_mean_size": 45.2}, "B2GP-PLYP-D3(BJ) against ωB97M-V": {"on_each_member's_sign": {"agree": 4, "disagree": 0}, "on_each_pair's_order": {"agree": 3, "disagree": 0, "too_close_to_tell": 3}, "mean_difference": -0.04, "mean_absolute_difference_as_percent_of_the_mean_size": 1.0, "mean_absolute_difference_in_changes_between_members_as_percent_of_their_mean_size": 0.0}, "CCSD(T) against ωB97M-V": {"on_each_member's_sign": {"agree": 4, "disagree": 0}, "on_each_pair's_order": {"agree": 3, "disagree": 0, "too_close_to_tell": 3}, "mean_difference": -0.075, "mean_absolute_difference_as_percent_of_the_mean_size": 1.9, "mean_absolute_difference_in_changes_between_members_as_percent_of_their_mean_size": 19.4}}}, {"quantity": "the threshold at 0 K of dissociative ionisation, in eV", "methods_and_checks": ["A threshold is the least energy that an electron has to bring for the parts at rest, with no barrier or resonance calculated, and a negative one means that the step gives out energy. Single points in PySCF, in a triple-zeta basis with diffuse functions (quadruple zeta for CCSD(T)), on ωB97X-D3(BJ) structures, with a shared spin–orbit shift and, unless the value is vertical, zero-point energy. A member may never have been made. Each ion has the lowest form that any start reached. Other isomers weren't searched for, and may lie lower. The check that follows covers only the members that are marked as within it. On 16 measured thresholds of dissociative ionisation (of halomethanes, three hydrides and three carbonyls), ωB97M-V is off by a mean of 0.25 eV (2.1%), which passes the limit of 3% that was set beforehand, as do its trends."], "members": [{"member": "e⁻ + SiH(NHMe) → SiH⁺ + NHMe + 2 e⁻ (X = H)", "ωB97M-V": 12.08, "PBE0-D3(BJ)": 12.26, "r²SCAN-D4": 12.32, "B2GP-PLYP-D3(BJ)": 12.15, "CCSD(T)": 12.24}, {"member": "e⁻ + SiMe(NHMe) → SiMe⁺ + NHMe + 2 e⁻ (X = Me)", "ωB97M-V": 11.13, "PBE0-D3(BJ)": 11.25, "r²SCAN-D4": 11.25, "B2GP-PLYP-D3(BJ)": 11.23, "CCSD(T)": 11.33}, {"member": "e⁻ + SiF(NHMe) → SiF⁺ + NHMe + 2 e⁻ (X = F)", "ωB97M-V": 11.6, "PBE0-D3(BJ)": 11.78, "r²SCAN-D4": 11.77, "B2GP-PLYP-D3(BJ)": 11.71, "CCSD(T)": 11.78}, {"member": "e⁻ + SiCl(NHMe) → SiCl⁺ + NHMe + 2 e⁻ (X = Cl)", "ωB97M-V": 11.46, "PBE0-D3(BJ)": 11.59, "r²SCAN-D4": 11.55, "B2GP-PLYP-D3(BJ)": 11.55, "CCSD(T)": 11.61}], "agreement": {"margin": 0.05, "all methods": {"on_each_member's_sign": {"agree": 4, "disagree": 0}, "on_each_pair's_order": {"agree": 6, "disagree": 0}}, "PBE0-D3(BJ) against ωB97M-V": {"on_each_member's_sign": {"agree": 4, "disagree": 0}, "on_each_pair's_order": {"agree": 6, "disagree": 0}, "mean_difference": 0.152, "mean_absolute_difference_as_percent_of_the_mean_size": 1.3, "mean_absolute_difference_in_changes_between_members_as_percent_of_their_mean_size": 7.7}, "r²SCAN-D4 against ωB97M-V": {"on_each_member's_sign": {"agree": 4, "disagree": 0}, "on_each_pair's_order": {"agree": 6, "disagree": 0}, "mean_difference": 0.155, "mean_absolute_difference_as_percent_of_the_mean_size": 1.3, "mean_absolute_difference_in_changes_between_members_as_percent_of_their_mean_size": 16.7}, "B2GP-PLYP-D3(BJ) against ωB97M-V": {"on_each_member's_sign": {"agree": 4, "disagree": 0}, "on_each_pair's_order": {"agree": 6, "disagree": 0}, "mean_difference": 0.0925, "mean_absolute_difference_as_percent_of_the_mean_size": 0.8, "mean_absolute_difference_in_changes_between_members_as_percent_of_their_mean_size": 4.3}, "CCSD(T) against ωB97M-V": {"on_each_member's_sign": {"agree": 4, "disagree": 0}, "on_each_pair's_order": {"agree": 6, "disagree": 0}, "mean_difference": 0.172, "mean_absolute_difference_as_percent_of_the_mean_size": 1.5, "mean_absolute_difference_in_changes_between_members_as_percent_of_their_mean_size": 5.7}}}, {"quantity": "the threshold at 0 K of dissociative attachment, with the electron on what remains, in eV", "methods_and_checks": ["A threshold is the least energy that an electron has to bring for the parts at rest, with no barrier or resonance calculated, and a negative one means that the step gives out energy. Single points in PySCF, in a triple-zeta basis with diffuse functions (quadruple zeta for CCSD(T)), on ωB97X-D3(BJ) structures, with a shared spin–orbit shift and, unless the value is vertical, zero-point energy. A member may never have been made. Each ion has the lowest form that any start reached. Other isomers weren't searched for, and may lie lower. Thresholds of attachment aren't checked against measurements."], "members": [{"member": "e⁻ + SiH(NHMe) → SiH⁻ + NHMe (X = H)", "ωB97M-V": 3.23, "PBE0-D3(BJ)": 2.84, "r²SCAN-D4": 2.65, "B2GP-PLYP-D3(BJ)": 3.14, "CCSD(T)": 3.08}, {"member": "e⁻ + SiMe(NHMe) → SiMe⁻ + NHMe (X = Me)", "ωB97M-V": 3.64, "PBE0-D3(BJ)": 3.25, "r²SCAN-D4": 3.08, "B2GP-PLYP-D3(BJ)": 3.53, "CCSD(T)": 3.48}, {"member": "e⁻ + SiF(NHMe) → SiF⁻ + NHMe (X = F)", "ωB97M-V": 3.7, "PBE0-D3(BJ)": 3.31, "r²SCAN-D4": 3.18, "B2GP-PLYP-D3(BJ)": 3.61, "CCSD(T)": 3.59}, {"member": "e⁻ + SiCl(NHMe) → SiCl⁻ + NHMe (X = Cl)", "ωB97M-V": 3.23, "PBE0-D3(BJ)": 2.84, "r²SCAN-D4": 2.7, "B2GP-PLYP-D3(BJ)": 3.11, "CCSD(T)": 3.08}], "agreement": {"margin": 0.05, "all methods": {"on_each_member's_sign": {"agree": 4, "disagree": 0}, "on_each_pair's_order": {"agree": 5, "disagree": 0, "too_close_to_tell": 1}}, "PBE0-D3(BJ) against ωB97M-V": {"on_each_member's_sign": {"agree": 4, "disagree": 0}, "on_each_pair's_order": {"agree": 5, "disagree": 0, "too_close_to_tell": 1}, "mean_difference": -0.39, "mean_absolute_difference_as_percent_of_the_mean_size": 11.3, "mean_absolute_difference_in_changes_between_members_as_percent_of_their_mean_size": 0.0}, "r²SCAN-D4 against ωB97M-V": {"on_each_member's_sign": {"agree": 4, "disagree": 0}, "on_each_pair's_order": {"agree": 5, "disagree": 0, "too_close_to_tell": 1}, "mean_difference": -0.547, "mean_absolute_difference_as_percent_of_the_mean_size": 15.9, "mean_absolute_difference_in_changes_between_members_as_percent_of_their_mean_size": 11.5}, "B2GP-PLYP-D3(BJ) against ωB97M-V": {"on_each_member's_sign": {"agree": 4, "disagree": 0}, "on_each_pair's_order": {"agree": 5, "disagree": 0, "too_close_to_tell": 1}, "mean_difference": -0.103, "mean_absolute_difference_as_percent_of_the_mean_size": 3.0, "mean_absolute_difference_in_changes_between_members_as_percent_of_their_mean_size": 6.0}, "CCSD(T) against ωB97M-V": {"on_each_member's_sign": {"agree": 4, "disagree": 0}, "on_each_pair's_order": {"agree": 5, "disagree": 0, "too_close_to_tell": 1}, "mean_difference": -0.143, "mean_absolute_difference_as_percent_of_the_mean_size": 4.1, "mean_absolute_difference_in_changes_between_members_as_percent_of_their_mean_size": 8.2}}}]}